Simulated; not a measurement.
{"formula": "InAsSe", "space_group": "Pnma", "property": "point defect", "of": {"defect": "Se vacancy"}, "method": {"name": "HSE06 supercell at one k-point, with the atoms held where r²SCAN+rVV10 left them after a search in PBEsol, and corrected for its size", "program": "VASP 6.6.1, with our DFT code for the band gap and the permittivities, and pydefect 0.10.1 for the correction", "known_error": "Seven anion vacancies' levels were 0.5 eV from measured ones on average."}, "notes": ["Charges from +2 to −2 were calculated, in a supercell of 48 atoms whose images lie 10.8 Å apart. There, at one mean-value k-point, away from Γ, VASP relaxed 15 defect structures with PBEsol, and then, with r²SCAN+rVV10, the best at each charge that the defect held. A relaxation stops, often at its first step in the second functional, once it is predicted to gain under 4 meV more in the first or 8 meV in the second, and that gain is counted. One that runs out of steps may have up to 50 meV left. The size correction (after Kumagai and Oba) uses a static permittivity taken as 11.1 to 13.9 by axis. In our DFT code's perturbation theory with r²SCAN a polar vibration is too near zero in frequency to fix the permittivity, and that vibration is taken as real and very soft.", "Only the nearest neighbours are listed, so longer bonds may be left out."], "caution": "Some of these results are doubtful; see the notes after them.", "values": {"host_band_gap_eV": 1.25, "stable_charges": null, "transition_levels": [{"charges": "+1/0", "above_valence_band_eV": null, "below_conduction_band_eV": null}]}, "structure": {"cell": {"a": 7.496, "b": 3.895, "c": 11.003}, "sites": [["In", "4c", 0.1605, 0.25, 0.0845], ["As", "4c", 0.0074, 0.25, 0.4242], ["Se", "4c", 0.0491, 0.25, 0.8461]], "relaxed_in": "r²SCAN+rVV10", "starting_structure": "a calculated one from the Alexandria database"}, "ground_state": {"method": "r²SCAN+rVV10", "program": "our DFT code", "energy_above_hull_meV_per_atom": 41, "magnetic_order": "none"}, "notes_on_the_results": {"notes": ["VASP then ran HSE06 on three of the defect's structures and on the perfect cell, with the atoms held. Those are the states that were stable in r²SCAN or might become so, and the hybrid hasn't tested any other charge. The valence-band top is the perfect cell's highest level, moved by r²SCAN's step from its k-point to the true top, and the gap of 1.2 eV is HSE06's by our DFT code.", "A carrier is widely spread in the hybrid. In so small a cell its exchange with itself and the size correction then make its level too deep, so that isn't settled.", "As the Fermi level rises through the gap, the defect's charge seems to go from +1 to 0. (+1/0) isn't settled, and came out 0.24 eV above the valence-band top and 1.01 eV below the conduction-band bottom. No negative state was found to be stable in the gap.", "Counting from the valence-band top, the study from r²SCAN+rVV10's energies, in the same gap, has no level in the gap.", "At a charge of 0, one In atom nearby moves 1.0 Å away from the site, and then has 2 Se at 2.62 Å and 2 As at 2.68 to 2.96 Å. At a charge of +1, with one unpaired electron and 50% of the atoms' spin on three As, one In atom nearby moves 1.1 Å away from the site, and then has 2 Se at 2.64 Å and 2 As at 2.67 to 2.87 Å.", "At a charge of +1 a carrier has a wide orbital, which in so small a cell gains up to 0.10 eV too much by exchange with itself, so it may be bound that much less.", "The remaining notes are on the crystal's structure and ground state.", "At its size, the gap in r²SCAN+rVV10 is typically 20 to 40% too narrow, by our tests, and can be under half the real one."]}, "run_times": {"this_property": ["Our DFT code, r²SCAN single point, 2 runs (12 atoms): 6 s (30 k-points) and 15 s (120 k-points) on 4 vCPUs (AMD EPYC).", "Our DFT code, r²SCAN single point with band energies (12 atoms, 30 k-points, bands at 67 k-points): 8 s on 16 vCPUs (AMD EPYC).", "Our DFT code, r²SCAN single point with band energies, 4 runs (12 atoms): from 7 s (30 k-points, bands at 7 k-points) to 15 s (72 k-points, bands at 4 k-points) on 4 vCPUs, summing to 40 s.", "Our DFT code, HSE06 single point with band energies (12 atoms, 48 k-points, bands at 3 k-points): 1.7 min on 16 vCPUs (AMD EPYC).", "Our DFT code, r²SCAN DFPT Γ-point phonons, permittivity and Born charges with their ground state (12 atoms, 72 k-points, 200-point k-mesh for the density and further k-points of its own for the field's response): 7 s on one H100 GPU.", "pydefect, finite-size charge corrections, 18 runs: 2 to 3 s each on 4 vCPUs, summing to 45 s.", "Its runs, timed or not, include those on the perfect crystal, and the semilocal search for the defect's structures."]}}